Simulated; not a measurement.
{"formula": "Ca2MnCr2O8·2H2O", "space_group": "P-1", "property": "effective masses", "method": {"name": "r²SCAN+U without spin–orbit coupling or phonons, as the bare bands' conductivity masses, averaged over each edge's carriers at 300 K", "program": "The DFT code and BoltzTraP2 26.3.1"}, "notes": ["A carrier's mass is the harmonic mean over directions.", "The distance to the next band is the least at one k-point, among the states within 0.1 eV of the edge.", "The moments are held in their order, which a real crystal may have lost at 300 K. Another order, even of nearly the same energy, can halve or double a heavy mass.", "Values are capped at 50 mₑ. A heavier mass is only rough, and the interpolation's noise can make it far too light.", "These masses can depend strongly on the U, and with the same U two codes differed by a quarter in one of our tests. Real carriers in such a crystal may hop as small polarons, which are left out.", "The remaining notes are on the crystal's structure and ground state.", "In our tests on oxides, the gap in r²SCAN with a U missed measured ones by 0.5 eV on average, and was about as often too wide as too narrow.", "r²SCAN+U can choose the wrong magnetic order, or give one to a crystal that really has none."], "caution": "Some of these results are doubtful; see the notes after them.", "values": {"electron_mass_mₑ": 13, "electron_masses_by_direction_mₑ": {"at 12° from [101]": 6.6, "at 3° from b": 18, "at 19° from [10−1]": "over 50"}, "electron_density_of_states_mass_mₑ": 13, "effective_density_of_conduction_states_at_300_K_per_cm3": 1.2e+21, "distance_to_the_next_conduction_band_of_its_spin_eV": 0.02, "hole_mass_mₑ": 13, "hole_masses_by_direction_mₑ": {"at 20° from [111]": 5.8, "at 11° from [1−1−1]": 26, "at 17° from [01−1]": 46}, "hole_density_of_states_mass_mₑ": 15, "effective_density_of_valence_states_at_300_K_per_cm3": 1.5e+21, "distance_to_the_next_valence_band_of_its_spin_eV": 0.0}, "structure": {"cell": {"a": 5.649, "b": 5.862, "c": 6.69, "alpha": 89.6, "beta": 76.46, "gamma": 71.2}, "sites": [["Ca", "2i", 0.3274, 0.4083, 0.7723], ["Mn", "1a", 0, 0, 0], ["Cr", "2i", 0.3481, 0.2443, 0.2371], ["O", "2i", 0.0727, 0.1579, 0.7014], ["O", "2i", 0.1049, 0.2963, 0.1088], ["O", "2i", 0.3001, 0.4748, 0.4102], ["O", "2i", 0.3782, 0.9791, 0.3396], ["O", "2i", 0.3808, 0.7511, 0.9412], ["H", "2i", 0.0785, 0.73, 0.3389], ["H", "2i", 0.1888, 0.0648, 0.5707]], "relaxed_in": "r²SCAN+U (U = 1.7 eV on Mn and 1 eV on Cr)", "starting_structure": "a calculated one from the Open Quantum Materials Database"}, "ground_state": {"method": "r²SCAN+U", "program": "dft", "energy_above_hull_meV_per_atom": 77, "magnetic_order": "antiferromagnetic"}, "notes_on_the_results": {"notes": ["Electrons: 6.56 mₑ at 12° from [101], 18.2 at 3° from b and 62 at 19° from [10−1], with a harmonic mean of 13.4. Their density-of-states mass, with all bands and valleys, is 12.9 mₑ. At the edge's own wavevector, the next band of its spin lies 0.21 eV higher. Among the states within 0.1 eV of the edge, that vertical distance falls to about 0.02 eV.", "HSE06 puts a band edge in another valley, so the masses may differ from these.", "The gap of these bands, 0.79 eV, is well under HSE06's, 2.32, but HSE06 can overstate the gaps of such compounds, so either may be the nearer.", "The magnetic cell is twice as large as the crystal's primitive cell. That folds the bands, so the next band can be the same one, brought from another wavevector."], "on_the_method": {"known_error": "We have no test on magnets or on bands as narrow as its electrons' and holes', whose masses depend strongly on the functional and the U, and whose real carriers often hop as small polarons."}}, "run_times": {"this_property": ["r²SCAN+U single point with band energies, 6 runs (38 atoms, 120 k-points, spin-polarised): from 29 s (bands at 2 k-points) to 2.2 min (bands at 320 k-points) on 16 vCPUs (AMD EPYC), summing to 7.8 min.", "BoltzTraP2, band interpolation and Boltzmann transport (38 atoms, 8 bands, 501 irreducible k-points): 7 s on 4 vCPUs (Intel Xeon).", "Together these used 2.1 vCPU-hours."]}}